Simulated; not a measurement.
{"series": "On MnCl₂(10-14), one Mn atom takes one acac after another", "what_changes": "their number", "about": "These values are gathered from the members' own records, and the series may have further members that aren't given here. A pair of members is compared in the methods that have both. The methods disagree on it if two put it in opposite orders, each by more than any stated margin, and it's otherwise too close to tell if one is within that margin. Signs are counted likewise. A percentage is null where the mean size is within the margin. Agreement between methods doesn't show that they're right.", "quantities": [{"quantity": "the energy to take up the last ligand from its acid, in eV", "methods_and_checks": ["A model of a step in thermal atomic layer etching. Materials and reagents are varied systematically, so this pair needn't be a known or workable etch. Each value is the energy of its equation's right side less the left, so a large positive one is a very unfavourable step. What isn't in square brackets is a gas. Each gas is the one written molecule, though some would condense or form dimers, as those of Al and Ga do strongly. Plane-wave PAW DFT, with no zero-point terms. Learned potentials proposed the structures, r²SCAN+rVV10 converged them, and any other method is a single point on those. RPBE has no dispersion term, so can put a state that dispersion binds, as it does a large adsorbed molecule, far too high. This sort missed our check against the temperatures at which chlorosilanes and TiCl₄ begin to etch fluoride powders, which tests only an order. Over 17 cases, the energy of an atom's whole removal from one flat face in r²SCAN+rVV10 put 28 of 38 like pairs (74%) in the measured order, where the mark was 75% and chance gives 50%. Those cases rest on seven slabs, and no other ligand or sort of surface was tested. With two or more ligands on the atom, one search alone can miss a far lower form. "], "members": [{"member": "1", "note": "[surface] + Hacac → [Mn with 1 acac] + HCl. acac is acetylacetonate.", "r²SCAN+rVV10": 0.18, "HSE06-D3(BJ)": 0.25, "rev-vdW-DF2": 0.24, "RPBE": 0.74, "ωB97M-V": 0.09}, {"member": "2", "note": "[Mn with 1 acac] + Hacac → [Mn with 2 acac] + HCl. acac is acetylacetonate.", "r²SCAN+rVV10": 0.08, "HSE06-D3(BJ)": 0.19, "rev-vdW-DF2": 0.15, "RPBE": 1.01, "ωB97M-V": 0.0}], "agreement": {"margin": 0.03, "all methods but RPBE": {"on_each_member's_sign": {"agree": 1, "disagree": 0, "too_close_to_tell": 1}, "on_each_pair's_order": {"agree": 1, "disagree": 0}}, "all methods": {"on_each_member's_sign": {"agree": 1, "disagree": 0, "too_close_to_tell": 1}, "on_each_pair's_order": {"agree": 0, "disagree": 1}}, "HSE06-D3(BJ) against r²SCAN+rVV10": {"on_each_member's_sign": {"agree": 2, "disagree": 0}, "on_each_pair's_order": {"agree": 1, "disagree": 0}, "mean_difference": 0.09, "mean_absolute_difference_as_percent_of_the_mean_size": 69.2, "mean_absolute_difference_in_changes_between_members_as_percent_of_their_mean_size": 40.0}, "rev-vdW-DF2 against r²SCAN+rVV10": {"on_each_member's_sign": {"agree": 2, "disagree": 0}, "on_each_pair's_order": {"agree": 1, "disagree": 0}, "mean_difference": 0.065, "mean_absolute_difference_as_percent_of_the_mean_size": 50.0, "mean_absolute_difference_in_changes_between_members_as_percent_of_their_mean_size": 10.0}, "ωB97M-V against r²SCAN+rVV10": {"on_each_member's_sign": {"agree": 1, "disagree": 0, "too_close_to_tell": 1}, "on_each_pair's_order": {"agree": 1, "disagree": 0}, "mean_difference": -0.085, "mean_absolute_difference_as_percent_of_the_mean_size": 65.4, "mean_absolute_difference_in_changes_between_members_as_percent_of_their_mean_size": 10.0}, "RPBE against r²SCAN+rVV10": {"on_each_member's_sign": {"agree": 2, "disagree": 0}, "on_each_pair's_order": {"agree": 0, "disagree": 1}, "mean_difference": 0.745, "mean_absolute_difference_as_percent_of_the_mean_size": 573.1, "mean_absolute_difference_in_changes_between_members_as_percent_of_their_mean_size": 370.0}}}, {"quantity": "the energy for the atom to leave with its ligands, in eV", "methods_and_checks": ["A model of a step in thermal atomic layer etching. Materials and reagents are varied systematically, so this pair needn't be a known or workable etch. Each value is the energy of its equation's right side less the left, so a large positive one is a very unfavourable step. What isn't in square brackets is a gas. Each gas is the one written molecule, though some would condense or form dimers, as those of Al and Ga do strongly. Plane-wave PAW DFT, with no zero-point terms. Learned potentials proposed the structures, r²SCAN+rVV10 converged them, and any other method is a single point on those. RPBE has no dispersion term, so can put a state that dispersion binds, as it does a large adsorbed molecule, far too high. This sort missed our check against the temperatures at which chlorosilanes and TiCl₄ begin to etch fluoride powders, which tests only an order. Over 17 cases, the energy of an atom's whole removal from one flat face in r²SCAN+rVV10 put 28 of 38 like pairs (74%) in the measured order, where the mark was 75% and chance gives 50%. Those cases rest on seven slabs, and no other ligand or sort of surface was tested. With two or more ligands on the atom, one search alone can miss a far lower form. "], "members": [{"member": "1", "note": "[Mn with 1 acac] → [vacancy] + MnCl(acac).", "r²SCAN+rVV10": 2.48, "HSE06-D3(BJ)": 2.63, "rev-vdW-DF2": 1.97, "RPBE": 0.37, "ωB97M-V": 2.76}, {"member": "2", "note": "[Mn with 2 acac] → [vacancy] + Mn(acac)₂.", "r²SCAN+rVV10": 2.4, "HSE06-D3(BJ)": 2.48, "rev-vdW-DF2": 1.87, "RPBE": -0.46, "ωB97M-V": 2.7}], "agreement": {"margin": 0.03, "all methods but RPBE": {"on_each_member's_sign": {"agree": 2, "disagree": 0}, "on_each_pair's_order": {"agree": 1, "disagree": 0}}, "all methods": {"on_each_member's_sign": {"agree": 1, "disagree": 1}, "on_each_pair's_order": {"agree": 1, "disagree": 0}}, "HSE06-D3(BJ) against r²SCAN+rVV10": {"on_each_member's_sign": {"agree": 2, "disagree": 0}, "on_each_pair's_order": {"agree": 1, "disagree": 0}, "mean_difference": 0.115, "mean_absolute_difference_as_percent_of_the_mean_size": 4.7, "mean_absolute_difference_in_changes_between_members_as_percent_of_their_mean_size": 87.5}, "rev-vdW-DF2 against r²SCAN+rVV10": {"on_each_member's_sign": {"agree": 2, "disagree": 0}, "on_each_pair's_order": {"agree": 1, "disagree": 0}, "mean_difference": -0.52, "mean_absolute_difference_as_percent_of_the_mean_size": 21.3, "mean_absolute_difference_in_changes_between_members_as_percent_of_their_mean_size": 25.0}, "ωB97M-V against r²SCAN+rVV10": {"on_each_member's_sign": {"agree": 2, "disagree": 0}, "on_each_pair's_order": {"agree": 1, "disagree": 0}, "mean_difference": 0.29, "mean_absolute_difference_as_percent_of_the_mean_size": 11.9, "mean_absolute_difference_in_changes_between_members_as_percent_of_their_mean_size": 25.0}, "RPBE against r²SCAN+rVV10": {"on_each_member's_sign": {"agree": 1, "disagree": 1}, "on_each_pair's_order": {"agree": 1, "disagree": 0}, "mean_difference": -2.48, "mean_absolute_difference_as_percent_of_the_mean_size": 101.8, "mean_absolute_difference_in_changes_between_members_as_percent_of_their_mean_size": 937.5}}}, {"quantity": "the energy of the whole removal from this site, in eV", "methods_and_checks": ["A model of a step in thermal atomic layer etching. Materials and reagents are varied systematically, so this pair needn't be a known or workable etch. Each value is the energy of its equation's right side less the left, so a large positive one is a very unfavourable step. What isn't in square brackets is a gas. Each gas is the one written molecule, though some would condense or form dimers, as those of Al and Ga do strongly. Plane-wave PAW DFT, with no zero-point terms. Learned potentials proposed the structures, r²SCAN+rVV10 converged them, and any other method is a single point on those. RPBE has no dispersion term, so can put a state that dispersion binds, as it does a large adsorbed molecule, far too high. This sort missed our check against the temperatures at which chlorosilanes and TiCl₄ begin to etch fluoride powders, which tests only an order. Over 17 cases, the energy of an atom's whole removal from one flat face in r²SCAN+rVV10 put 28 of 38 like pairs (74%) in the measured order, where the mark was 75% and chance gives 50%. Those cases rest on seven slabs, and no other ligand or sort of surface was tested. With two or more ligands on the atom, one search alone can miss a far lower form. "], "members": [{"member": "1", "note": "[surface] + Hacac → [vacancy] + MnCl(acac) + HCl.", "r²SCAN+rVV10": 2.65, "HSE06-D3(BJ)": 2.88, "rev-vdW-DF2": 2.21, "RPBE": 1.11, "ωB97M-V": 2.84}, {"member": "2", "note": "[surface] + 2 Hacac → [vacancy] + Mn(acac)₂ + 2 HCl.", "r²SCAN+rVV10": 2.65, "HSE06-D3(BJ)": 2.92, "rev-vdW-DF2": 2.26, "RPBE": 1.29, "ωB97M-V": 2.79}], "agreement": {"margin": 0.03, "all methods but RPBE": {"on_each_member's_sign": {"agree": 2, "disagree": 0}, "on_each_pair's_order": {"agree": 0, "disagree": 1}}, "all methods": {"on_each_member's_sign": {"agree": 2, "disagree": 0}, "on_each_pair's_order": {"agree": 0, "disagree": 1}}, "HSE06-D3(BJ) against r²SCAN+rVV10": {"on_each_member's_sign": {"agree": 2, "disagree": 0}, "on_each_pair's_order": {"agree": 0, "disagree": 0, "too_close_to_tell": 1}, "mean_difference": 0.25, "mean_absolute_difference_as_percent_of_the_mean_size": 9.4, "mean_absolute_difference_in_changes_between_members_as_percent_of_their_mean_size": null}, "rev-vdW-DF2 against r²SCAN+rVV10": {"on_each_member's_sign": {"agree": 2, "disagree": 0}, "on_each_pair's_order": {"agree": 0, "disagree": 0, "too_close_to_tell": 1}, "mean_difference": -0.415, "mean_absolute_difference_as_percent_of_the_mean_size": 15.7, "mean_absolute_difference_in_changes_between_members_as_percent_of_their_mean_size": null}, "ωB97M-V against r²SCAN+rVV10": {"on_each_member's_sign": {"agree": 2, "disagree": 0}, "on_each_pair's_order": {"agree": 0, "disagree": 0, "too_close_to_tell": 1}, "mean_difference": 0.165, "mean_absolute_difference_as_percent_of_the_mean_size": 6.2, "mean_absolute_difference_in_changes_between_members_as_percent_of_their_mean_size": null}, "RPBE against r²SCAN+rVV10": {"on_each_member's_sign": {"agree": 2, "disagree": 0}, "on_each_pair's_order": {"agree": 0, "disagree": 0, "too_close_to_tell": 1}, "mean_difference": -1.45, "mean_absolute_difference_as_percent_of_the_mean_size": 54.7, "mean_absolute_difference_in_changes_between_members_as_percent_of_their_mean_size": null}}}, {"quantity": "the energy of the whole removal from the bulk crystal, in eV", "methods_and_checks": ["A model of a step in thermal atomic layer etching. Materials and reagents are varied systematically, so this pair needn't be a known or workable etch. Each value is the energy of its equation's right side less the left, so a large positive one is a very unfavourable step. What isn't in square brackets is a gas. Each gas is the one written molecule, though some would condense or form dimers, as those of Al and Ga do strongly. Plane-wave PAW DFT, with no zero-point terms. Learned potentials proposed the structures, r²SCAN+rVV10 converged them, and any other method is a single point on those. RPBE has no dispersion term, so can put a state that dispersion binds, as it does a large adsorbed molecule, far too high. This sort missed our check against the temperatures at which chlorosilanes and TiCl₄ begin to etch fluoride powders, which tests only an order. Over 17 cases, the energy of an atom's whole removal from one flat face in r²SCAN+rVV10 put 28 of 38 like pairs (74%) in the measured order, where the mark was 75% and chance gives 50%. Those cases rest on seven slabs, and no other ligand or sort of surface was tested. With two or more ligands on the atom, one search alone can miss a far lower form. "], "members": [{"member": "1", "note": "[Mn's share of the crystal] + Hacac → MnCl(acac) + HCl.", "r²SCAN+rVV10": 2.13, "HSE06-D3(BJ)": 2.28, "rev-vdW-DF2": 1.8, "RPBE": 0.9, "ωB97M-V": 2.23}, {"member": "2", "note": "[Mn's share of the crystal] + 2 Hacac → Mn(acac)₂ + 2 HCl.", "r²SCAN+rVV10": 2.14, "HSE06-D3(BJ)": 2.32, "rev-vdW-DF2": 1.85, "RPBE": 1.09, "ωB97M-V": 2.17}], "agreement": {"margin": 0.03, "all methods but RPBE": {"on_each_member's_sign": {"agree": 2, "disagree": 0}, "on_each_pair's_order": {"agree": 0, "disagree": 1}}, "all methods": {"on_each_member's_sign": {"agree": 2, "disagree": 0}, "on_each_pair's_order": {"agree": 0, "disagree": 1}}, "HSE06-D3(BJ) against r²SCAN+rVV10": {"on_each_member's_sign": {"agree": 2, "disagree": 0}, "on_each_pair's_order": {"agree": 0, "disagree": 0, "too_close_to_tell": 1}, "mean_difference": 0.165, "mean_absolute_difference_as_percent_of_the_mean_size": 7.7, "mean_absolute_difference_in_changes_between_members_as_percent_of_their_mean_size": null}, "rev-vdW-DF2 against r²SCAN+rVV10": {"on_each_member's_sign": {"agree": 2, "disagree": 0}, "on_each_pair's_order": {"agree": 0, "disagree": 0, "too_close_to_tell": 1}, "mean_difference": -0.31, "mean_absolute_difference_as_percent_of_the_mean_size": 14.5, "mean_absolute_difference_in_changes_between_members_as_percent_of_their_mean_size": null}, "ωB97M-V against r²SCAN+rVV10": {"on_each_member's_sign": {"agree": 2, "disagree": 0}, "on_each_pair's_order": {"agree": 0, "disagree": 0, "too_close_to_tell": 1}, "mean_difference": 0.065, "mean_absolute_difference_as_percent_of_the_mean_size": 3.0, "mean_absolute_difference_in_changes_between_members_as_percent_of_their_mean_size": null}, "RPBE against r²SCAN+rVV10": {"on_each_member's_sign": {"agree": 2, "disagree": 0}, "on_each_pair's_order": {"agree": 0, "disagree": 0, "too_close_to_tell": 1}, "mean_difference": -1.14, "mean_absolute_difference_as_percent_of_the_mean_size": 53.4, "mean_absolute_difference_in_changes_between_members_as_percent_of_their_mean_size": null}}}]}